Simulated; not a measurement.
{"formula": "Zn(N3)2", "space_group": "C2", "property": "effective masses", "method": {"name": "r²SCAN without spin–orbit coupling or phonons, as the bare bands' conductivity masses, averaged over each edge's carriers at 300 K", "program": "The DFT code and BoltzTraP2 26.3.1", "known_error": "In our tests against HSE06 with spin–orbit coupling, r²SCAN's mean masses were 8% off for the electrons of 12 semiconductors and 13% off for the holes of nine, which were mostly too light."}, "notes": ["A carrier's mass is the harmonic mean over directions.", "The distance to the next band is the least at one k-point, among the states within 0.1 eV of the edge.", "Coordinates of k are in the reciprocal axes of the conventional cell.", "The remaining notes are on the crystal's structure and ground state.", "r²SCAN makes azides too stable beside N₂. So an azide can seem stable though the real one would release energy by giving off N₂.", "The gap in r²SCAN is typically 20 to 30% too narrow, by our tests."], "structure": {"cell": {"a": 10.97, "b": 5.635, "c": 7.185, "beta": 117.37}, "sites": [["Zn", "4c", 0.1412, 0, 0.931], ["N", "2a", 0, 0.4399, 0], ["N", "2a", 0, 0.641, 0], ["N", "2a", 0, 0.8579, 0], ["N", "2b", 0, 0.1806, 0.5], ["N", "4c", 0.0848, 0.1899, 0.6738], ["N", "4c", 0.1555, 0.6727, 0.4965], ["N", "4c", 0.1875, 0.6871, 0.6706], ["N", "4c", 0.2191, 0.7072, 0.856]], "relaxed_in": "r²SCAN", "starting_structure": "a calculated one from the Materials Cloud three-dimensional crystals database, as copied in the data set Massive Atomic Diversity"}, "values": {"electron_mass_mₑ": 1.6, "electron_masses_by_direction_mₑ": {"along b": 0.86, "along c": 1.5, "normal to the bc plane": 16}, "electron_density_of_states_mass_mₑ": 2.5, "effective_density_of_conduction_states_at_300_K_per_cm3": 1e+20, "conduction_bottom_at": "Γ", "distance_to_the_next_conduction_band_eV": 0.2, "hole_mass_mₑ": 2.1, "hole_masses_by_direction_mₑ": {"along b": 1.5, "at 7° from the normal to the ab plane": 1.7, "at 7° from a": 5.5}, "hole_density_of_states_mass_mₑ": 2.2, "effective_density_of_valence_states_at_300_K_per_cm3": 8.2e+19, "valence_top_at": "zone-boundary point k = (1, 0, 0)", "distance_to_the_next_valence_band_eV": 0.17}, "ground_state": {"method": "r²SCAN", "program": "dft", "energy_above_hull_meV_per_atom": 415, "magnetic_order": "none"}, "run_times": {"this_property": ["r²SCAN single point with band energies, 5 runs (14 atoms, 48 k-points): from 7 s (bands at 72 k-points) to 16 s (bands at 320 k-points) on 16 vCPUs (AMD EPYC), summing to 57 s.", "BoltzTraP2, band interpolation and Boltzmann transport (14 atoms, 5 bands, 581 irreducible k-points): 7 s on 4 vCPUs (AMD EPYC).", "Together these used 16 vCPU-minutes."]}}